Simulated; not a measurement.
{"formula": "Ba2SbO4", "space_group": "I4/mmm", "property": "Mössbauer parameters", "of": {"nucleus": "121Sb"}, "method": {"name": "r²SCAN", "program": "dft", "known_error": "In our tests its isomer shifts missed 16 measured ones by 0.5 mm/s on average, and its quadrupole couplings missed 83 measured ones of various elements, three of them Sb's, by 10% in the median."}, "notes": ["The parameters are for atoms at rest. Velocities are for the γ ray of 37.13 keV. The coupling is eQVzz, for the ground level's tabulated quadrupole moment Q of −543 mb (Stone, IAEA, INDC(NDS)-0833, 2021).", "The isomer shift is against InSb, from the density at the nucleus by a straight line that is fitted to the measured shifts of 16 sites. In our tests that line put InSb itself at +0.47 mm/s, and not at zero. How well it ranks similar crystals hasn't been tested.", "Spin–orbit coupling is left out, which can move the gradients at and beside Sb. In our tests it moved some heavy elements' by next to nothing, and Bi's in Bi₂Se₃ by over half."], "caution": "The crystal's structure or ground state is in some doubt; see the notes after the results.", "structure": {"cell": {"a": 4.235, "c": 13.453}, "sites": [["Ba", "4e", 0, 0, 0.3533], ["Sb", "2a", 0, 0, 0], ["O", "4c", 0, 0.5, 0], ["O", "4e", 0, 0, 0.1602]], "relaxed_in": "r²SCAN", "starting_structure": "a calculated one from the Alexandria database"}, "values": {"sites": {"Sb": {"isomer_shift_mm_per_s": -2.8, "quadrupole_coupling_mm_per_s": 2.88, "Vzz_1e21_V_per_m2": -6.57, "asymmetry": 0, "Vzz_axis": "along c (towards a neighbouring O)"}}}, "ground_state": {"method": "r²SCAN", "program": "dft", "energy_above_hull_meV_per_atom": 115, "magnetic_order": "none"}, "notes_on_the_results": {"notes": ["By Löwdin's projections, Sb's valence shell holds 1.39 s and 1.78 p electrons, of which the p orbital along the axis of Vzz holds 0.62 electrons, and the two across it 0.58 each on average. These counts move charge from anions to cations, so they compare only between sites with like neighbours, and to about 0.03 electron. In our tests an imbalance of under 0.2 electron followed the gradient poorly. In a few test crystals an s electron was worth about −19 mm/s of shift, and a p electron +1.", "The remaining notes are on the crystal's structure and ground state.", "By the formula's charges, its Sb has a partly filled s shell, so in the real crystal those ions may split into two valences and open a gap. In our tests BaBiO₃, SrBiO₃ and BiO₂ were metals with one Bi site, but had gaps in lower forms with two."]}, "run_times": {"this_property": ["r²SCAN single point with electric field gradients (7 atoms, 3,200 k-points): 9 s on 16 vCPUs (Intel Xeon).", "r²SCAN single point with electric field gradients (7 atoms, 1,728 k-points): 27 s on 4 vCPUs (Intel Xeon).", "r²SCAN single point (7 atoms, 800 k-points): 24 s on 4 vCPUs (Intel Xeon).", "Together these used 5.8 vCPU-minutes."]}}